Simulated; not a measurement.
{"formula": "PtS2", "space_group": "P-3m1", "property": "point defect", "of": {"defect": "P on S's site"}, "method": {"name": "HSE06 supercell at one k-point, with the atoms held where r²SCAN+rVV10 left them after a search in PBEsol, and corrected for its size", "program": "VASP 6.6.1, with our DFT code for the band gap and the permittivities, our DFT code for the step to the valence-band top, and pydefect 0.10.1 for the correction", "known_error": "Only two deep acceptors' levels were checked, which were 0.06 and 0.13 eV deeper than measured. Any check of this hybrid's levels against measurement, here or in the notes, used r²SCAN's step from the supercell's highest filled level to the valence-band top. None was repeated with the hybrid's own step, which is used here. That step is calculated in our DFT code, and is taken to be the same in VASP."}, "notes": ["Charges from +1 to −1 were calculated, in a supercell of 54 atoms whose images lie 10.7 Å apart. There, at one mean-value k-point, away from Γ, VASP relaxed seven defect structures with PBEsol, and then, with r²SCAN+rVV10, the best at each charge that the defect held. A relaxation stops, often at its first step in the second functional, once it is predicted to gain under 4 meV more in the first or 8 meV in the second, and that gain is counted. One that runs out of steps may have up to 50 meV left. The size correction (after Kumagai and Oba) uses a static permittivity of 9.9 to 19.4 by axis.", "This method has missed carriers that trap themselves on low-spin Co in its oxides, so it may miss one on Pt here, and a level near a band edge may in truth be deeper.", "Only the nearest neighbours are listed, so longer bonds may be left out."], "caution": "Some of these results are doubtful; see the notes after them.", "structure": {"cell": {"a": 3.552, "c": 5.127}, "sites": [["Pt", "1a", 0, 0, 0], ["S", "2d", "1/3", "2/3", 0.2391]], "relaxed_in": "r²SCAN+rVV10", "starting_structure": "a measured one from the Crystallography Open Database"}, "values": {"host_band_gap_eV": 1.22, "stable_charges": [0, -1], "further_charges_may_be_stable": true, "transition_levels": [{"charges": "0/-1", "above_valence_band_eV": null, "below_conduction_band_eV": null}]}, "ground_state": {"method": "r²SCAN+rVV10", "program": "our DFT code", "energy_above_hull_meV_per_atom": 0, "magnetic_order": "none"}, "notes_on_the_results": {"notes": ["VASP then ran HSE06 on three of the defect's structures and on the perfect cell, with the atoms held. Those are the states that were stable in r²SCAN or might become so, and the hybrid hasn't tested any other charge. The valence-band top is the perfect cell's highest level, moved by HSE06's own step from its k-point to the true top, and the gap of 1.2 eV is HSE06's by our DFT code. These values leave out spin–orbit coupling, which widens the ground state's gap by 0.05 eV. The step from the perfect cell's highest filled level to the valence-band top is 0.23 eV, by two HSE06 runs in our DFT code on r²SCAN+rVV10's structures: the perfect supercell at its one k-point, and the crystal's own cell on a k-mesh. Having only one k-point shifts that level, usually downwards through the exact exchange, and counting the step from it cancels that error.", "A carrier is widely spread in the hybrid. In so small a cell its exchange with itself and the size correction then make its level too deep, so that isn't settled. In our tests such acceptors came out 0.15 to 0.35 eV deeper than measured.", "A charge of +1 isn't counted, since its last carriers are probably the band's own, which only so small a cell holds near the defect.", "As the Fermi level rises through the gap, the defect's charge seems to go from +1 to 0, then −1. (+1/0) isn't settled, and came out 0.05 eV above the valence-band top and 1.17 eV below the conduction-band bottom. (0/−1) isn't settled, and came out 0.39 eV above the valence-band top and 0.83 eV below the conduction-band bottom.", "At a charge of −1, it has 3 Pt at 2.39 Å, where S had 3 Pt at 2.39 Å. At a charge of 0, with one unpaired electron and 33% of the atoms' spin on one P and one S, it has 3 Pt at 2.35 Å, where S had 3 Pt at 2.39 Å. At a charge of +1, it has 3 Pt at 2.34 Å, where S had 3 Pt at 2.39 Å.", "At a charge of +1 a carrier has a wide orbital, which in so small a cell gains up to 0.13 eV too much by exchange with itself, so it may be bound that much less.", "The remaining notes are on the crystal's structure and ground state.", "At its size, the gap in r²SCAN+rVV10 is typically 20 to 40% too narrow, by our tests, and can be under half the real one."]}, "run_times": {"this_property": ["Our DFT code, r²SCAN single point, 2 runs (3 atoms): 2 s (240 k-points) and 7 s (864 k-points) on 4 vCPUs (Intel Xeon).", "Our DFT code, r²SCAN single point with band energies, 4 runs (3 atoms): from 2 s (384 k-points, bands at 4 k-points) to 11 s (450 k-points, bands at 232 k-points) on 4 vCPUs, summing to 23 s.", "Our DFT code, HSE06 single point with band energies (3 atoms, 288 k-points, bands at 3 k-points): 16 s on 16 vCPUs (AMD EPYC).", "Our DFT code, HSE06 single point (3 atoms, 288 k-points): 7 s on 16 vCPUs (AMD EPYC).", "Our DFT code, r²SCAN DFPT Γ-point phonons, permittivity and Born charges with their ground state (3 atoms, 450 k-points, 576-point k-mesh for the field's response in a reduced basis): 79 s on 4 vCPUs (AMD EPYC).", "pydefect, finite-size charge corrections, 8 runs: 2 to 3 s each on 4 vCPUs (Intel Xeon), summing to 19 s.", "Our DFT code, HSE06 single point of the perfect supercell for the step to the valence-band top (54 atoms, 1 k-point): 14 s on 16 vCPUs (Intel Xeon).", "Our DFT code, HSE06 single point with band edges for the step to the valence-band top (3 atoms, 320 k-points): 16 s on 16 vCPUs (Intel Xeon).", "Its runs, timed or not, include those on the perfect crystal, and the semilocal search for the defect's structures."]}}